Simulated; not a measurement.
{"formula": "Ge2Te3", "space_group": "P-31m", "property": "phonon spectrum", "method": {"name": "harmonic phonons by finite displacements in r²SCAN+rVV10", "program": "The DFT code for the forces and phonopy 4.13 for the interpolation, with our own scripts for the force constants and sums", "known_error": "In our tests on crystals that r²SCAN makes metals without moments, the entropy at 298 K was typically 2% from the measured one and at worst 13% too low (13 crystals), the highest optical frequency at Γ, without any longitudinal shift, typically 4% and at worst 14% (14), and the zone's boundary wasn't tested."}, "notes": ["The force constants are from frozen waves at 4 distinct wavevectors, on a superlattice that is at least 13 Å across. The softest waves were calculated again with more k-points.", "The electrons are smeared by 0.15 eV, which weakens any anomaly that comes from the Fermi surface.", "The sums over the modes are given whether or not the crystal survives to each temperature, and leave out anharmonicity, thermal expansion and the electrons' part.", "The k-points can move a metal's low modes far: in our tests a denser mesh raised one by half in one metal, and made a large imaginary one real in another.", "An instability that the Fermi surface causes between the calculated wavevectors could be missed, as could a weak one to a uniform strain.", "The Debye temperature is that of a Debye spectrum with the same mean frequency, and can lie far from the usual one, which rests on the sound waves.", "The dispersion's lines are in the reciprocal axes of the conventional cell, and run from Γ up to the wave that doubles the primitive cell. A point with * is interpolated, which is least sure for the lowest branches, and can make a real mode imaginary.", "The values leave out spin–orbit coupling."], "values": {"has_imaginary_modes": false, "highest_frequency_cm-1": 271, "optical_frequencies_at_gamma_cm-1": [47, 57, 70, 70, 71, 71, 73, 73, 77, 83, 93, 93, 102, 102, 105, 115, 115, 123, 123, 135, 144, 193, 228, 228, 233, 233, 271], "frequencies_at_zone_boundary_cm-1": {"A": [19, 19, 38, 52, 62, 63, 66, 66, 73, 73, 77, 77, 89, 90, 90, 96, 96, 103, 118, 118, 130, 130, 131, 150, 199, 229, 229, 232, 232, 270], "M": [35, 38, 50, 55, 56, 56, 66, 67, 69, 73, 80, 83, 87, 91, 91, 94, 95, 109, 117, 120, 121, 131, 138, 142, 171, 229, 229, 230, 233, 271], "L": [39, 44, 47, 51, 55, 56, 57, 66, 71, 75, 79, 84, 89, 90, 92, 97, 98, 107, 116, 119, 125, 126, 136, 139, 172, 228, 229, 230, 233, 271]}, "dispersion_cm-1": {"(ζ, 0, 0)": {"ζ = 0": [0, 0, 0, 47, 57, 70, 70, 71, 71, 73, 73, 77, 83, 93, 93, 102, 102, 105, 115, 115, 123, 123, 135, 144, 193, 228, 228, 233, 233, 271], "ζ = 1/4*": [13, 30, 45, 46, 55, 64, 66, 67, 67, 74, 76, 81, 83, 91, 97, 98, 101, 104, 113, 119, 129, 131, 135, 146, 177, 228, 229, 232, 233, 271], "ζ = 1/2": [35, 38, 50, 55, 56, 56, 66, 67, 69, 73, 80, 83, 87, 91, 91, 94, 95, 109, 117, 120, 121, 131, 138, 142, 171, 229, 229, 230, 233, 271]}, "(ζ, ζ, 0)": {"ζ = 0": [0, 0, 0, 47, 57, 70, 70, 71, 71, 73, 73, 77, 83, 93, 93, 102, 102, 105, 115, 115, 123, 123, 135, 144, 193, 228, 228, 233, 233, 271], "ζ = 1/3*": [39, 39, 48, 52, 52, 54, 70, 70, 73, 73, 79, 86, 86, 87, 92, 92, 103, 107, 107, 107, 131, 136, 136, 143, 174, 229, 229, 232, 232, 271], "ζ = 1/2": [35, 38, 50, 55, 56, 56, 66, 67, 69, 73, 80, 83, 87, 91, 91, 94, 95, 109, 117, 120, 121, 131, 138, 142, 171, 229, 229, 230, 233, 271]}, "(0, 0, ζ)": {"ζ = 0": [0, 0, 0, 47, 57, 70, 70, 71, 71, 73, 73, 77, 83, 93, 93, 102, 102, 105, 115, 115, 123, 123, 135, 144, 193, 228, 228, 233, 233, 271], "ζ = 1/4*": [13, 13, 27, 49, 60, 68, 68, 69, 72, 72, 75, 75, 87, 92, 92, 100, 100, 104, 116, 116, 127, 127, 133, 147, 196, 228, 228, 232, 232, 270], "ζ = 1/2": [19, 19, 38, 52, 62, 63, 66, 66, 73, 73, 77, 77, 89, 90, 90, 96, 96, 103, 118, 118, 130, 130, 131, 150, 199, 229, 229, 232, 232, 270]}}, "density_of_states": {"bin_width_cm-1": 20, "percent_of_modes": [1, 5, 13, 18, 18, 11, 11, 3, 3, 1, 0, 13, 0, 3]}, "mean_frequency_cm-1": 114, "mean_frequency_by_element_cm-1": {"Ge": 145, "Te": 93}, "debye_temperature_of_the_mean_frequency_K": 218, "widest_gap_cm-1": 37, "branch_groups": [{"branches": 24, "range_cm-1": [0, 150], "kinetic_energy_percent": {"Te": 68, "Ge": 32}}, {"branches": 1, "range_cm-1": [171, 199], "kinetic_energy_percent": {"Ge": 51, "Te": 49}}, {"branches": 4, "range_cm-1": [228, 233], "kinetic_energy_percent": {"Ge": 73, "Te": 27}}, {"branches": 1, "range_cm-1": [270, 271], "kinetic_energy_percent": {"Ge": 96}}], "zero_point_energy_meV_per_atom": 21.2, "vibrational_free_energy_meV_per_atom": {"50 K": 20, "100 K": 12, "200 K": -17, "298 K": -57, "600 K": -225, "1000 K": -508}, "vibrational_entropy_J_per_K_mol_atoms": {"50 K": 8.3, "100 K": 19.7, "200 K": 34.8, "298 K": 44.3, "600 K": 61.4, "1000 K": 74.1}, "isochoric_heat_capacity_J_per_K_mol_atoms": {"50 K": 12.7, "100 K": 19.6, "200 K": 23.3, "298 K": 24.1, "600 K": 24.7, "1000 K": 24.9}, "isochoric_specific_heat_at_298_K_J_per_g_K": 0.229, "mean_on_site_force_constant_N_per_m": {"Ge": 114, "Te": 82}, "rms_displacement_along_one_axis_at_298_K_Å": {"Ge": 0.129, "Te": 0.124}, "rms_displacement_along_one_axis_at_0_K_Å": {"Ge": 0.048, "Te": 0.043}, "rms_displacement_by_axis_at_298_K_Å": {"Ge": {"c": 0.156, "perpendicular to c": 0.113}, "Te": {"c": 0.136, "perpendicular to c": 0.118}}}, "structure": {"cell": {"a": 6.936, "c": 7.08}, "sites": [["Ge", "2c", "1/3", "2/3", 0], ["Ge", "2e", 0, 0, 0.1705], ["Te", "6k", 0.358, 0, 0.2683]], "relaxed_in": "r²SCAN+rVV10", "starting_structure": "a calculated one from the Alexandria database"}, "ground_state": {"method": "r²SCAN+rVV10", "program": "dft", "energy_above_hull_meV_per_atom": 19, "magnetic_order": "none"}, "notes_on_the_results": {"notes": ["The zone's boundary is listed only where a wave doubles the cell. The softest mode there has 71% of its kinetic energy on Te and 29% on Ge, and moves the atoms mostly perpendicular to c."]}, "run_times": {"this_property": ["r²SCAN+rVV10 single point, 36 runs: from 14 s (10 atoms, 768 k-points) to 2.8 min (20 atoms, 384 k-points) on 16 vCPUs (AMD EPYC), summing to 38 min.", "phonopy, phonon spectrum and thermal properties from given force constants (10 atoms): 2 s on 4 vCPUs (Intel Xeon).", "phonopy, phonon density of states from given force constants (10 atoms): 1 s on 4 vCPUs (Intel Xeon).", "phonopy, phonon dispersion from given force constants (10 atoms): 1 s on 4 vCPUs (Intel Xeon).", "Together these used 10 vCPU-hours."]}}